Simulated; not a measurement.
{"defect": "interstitial H", "place": "1.8 Å into the amorphous SiO₂ from interface 1, orthorhombic HfO₂(100) under amorphous SiO₂", "stack": "orthorhombic HfO₂(100) on amorphous SiO₂", "series": ["interstitial H in a stack of orthorhombic HfO₂(100) on amorphous SiO₂, by its depth at interface 1, orthorhombic HfO₂(100) under amorphous SiO₂"], "model": "The clean cell has 261 atoms and is 11.3 × 11.3 Å in the plane. It repeats 13 Å of orthorhombic HfO₂ and 13 Å of amorphous SiO₂, with no vacuum. The periodic stack has 13 Å of orthorhombic HfO₂(100), at its own lattice, and 13 Å of amorphous SiO₂, with two abrupt interfaces and no hydrogen. The crystal's longest axis is normal to the interfaces, so it is polarised along them, and not across them. The glass was melted and quenched between the crystal's faces, with springs to keep the crystal whole, on the learned potential NEP89, and then annealed on the learned potential PET-MAD, while a restraint kept the layers from polarising along the normal. This one was chosen from 8 that r²SCAN relaxed, by their energies, gaps, built-in fields and odd coordinations. r²SCAN aged it by keeping whichever of 210 local disturbances lowered it, and relaxed its atoms and its period. It is one model of many possible local structures.", "method": "Plane-wave PAW DFT in our DFT code, with waves that fade out about a cutoff of 510 eV and end at 561, the one k-point (¼, ¼, ¼) and 0.01 eV of Gaussian smearing. The meta-GGA r²SCAN and the screened hybrid HSE06 each relaxed all the atoms, at a fixed lattice. The learned potential PET-MAD, which knows no charge, relaxed 74 starts near this site and proposed 28 forms. Rough neutral single points, and then the relaxed states' orbitals, suggested which charges could be stable with the Fermi level between about -0.5 and 6.9 eV on HSE06's scale below. No charge past ±4 was tried, nor past ±2 in a cell that differs from the clean one only by an O atom or an added H. r²SCAN relaxed the likeliest forms, and some that were built by rule, with the charge +1, 0 or −1. In each charge that it held, it also relaxed any new form among the lowest two that another learned potential found from those forms and 32 or more distortions. That search had two rounds, whose starts and forms are counted together, repeats included. The second had more and other distortions, and handed up to twice as many forms to r²SCAN. HSE06 relaxed the lowest of them and further starts, with the charge +1, 0 or −1. Each charge's lowest state was then solved again, in every functional, with a free spin and a search for lower electronic states. A charge counts only if it stays at the defect. Its periodic images are removed by this study's own solution of Komsa and Pasquarello's model, with a Gaussian charge and a fitted dipole between layers of calculated permittivity, lined up at the far atoms. As a check, HSE06 relaxed each state again in a cell of twice the area, without that search. A layer's band edges are calculated apart, in the same functional on a k-mesh, and lined up by the potential at its inner atoms. They are the bulk material's, and lack a thin layer's confinement, though a monolayer's are those of the lone sheet. A crystal's have r²SCAN's shift from spin–orbit coupling, which nothing else has, and a glass's lie in the tails of its bands. No energy has vibrations or temperature.", "known_errors": "Against 10 measured levels of dangling bonds at Si and SiC under SiO₂, HSE06 was 0.58 eV off on average (28% of the gap). That failed our check, as it did no better between like cases than predicting no change. On Si its +1/0 levels were on average 0.31 eV too low (28%), and its 0/−1 levels 0.13 eV too high (12%). On SiC those of a C adatom over a second-layer C, which may not be the measured centre, were 2.01 eV too high (62%). Against 46 measured levels of main-group defects in bulk crystals, placed in the middle of such stacks' channels, HSE06 gave a value for 43, and was 0.13 eV off on average (7% of the gap). That missed our marks, but beat predicting no change between like cases. Against 24 measured levels of transition metals placed likewise, HSE06 was 0.18 eV off on average (13% of the gap). That passed our check. Against 9 measured levels in insulators, which are less surely assigned, HSE06 gave a value for 7, and was 0.54 eV off on average (8% of the insulator's calculated gap), mostly too low. That missed our marks, but beat predicting no change between like cases. Against 36 measured valence offsets at insulators, HSE06 was 0.73 eV off on average (36% of their size), mostly too low. That missed our marks, but beat predicting no change between like cases. HSE06's isotropic hyperfine couplings were a median of 22% from 9 measured ones. That missed our marks, but beat predicting no change between like cases. This stack's HSE06 barrier for holes from orthorhombic HfO₂ into amorphous SiO₂, as a mean over its interfaces, is 0.52 eV (52%) under the median of 2 laboratories' measurements. A 4×4 k-mesh moved r²SCAN's formation energies of seven defects by up to 0.03 eV (about 1%) in a stack on Si that is 12 Å wide, and a Si vacancy's by 0.18 eV (about 5%) in one of 11 Å. The search for forms had one round unless the method says two, and it can miss a lower one, above all in a glass. After one round, a harder search put some charge over 0.1 eV lower in r²SCAN in 18 of 70 random defects, by 0.55 eV on average (19% of those formation energies) and up to 1.3. After two, a third round did so in 8 of 50 others, by 0.47 eV on average (23% of those formation energies) and up to 1.0. A state with fewer than two unpaired electrons had our DFT code's light search for lower electronic states, and its standard one lowered none of 180 such states. In 139 defects, VASP's r²SCAN levels on the same structures differed by 0.02 eV on average (0.8% of the first layer's HSE06 gap).", "notes": ["In HSE06's charge 0 the H is no atom or hydride, but still a proton on an anion, and each electron beyond charge +1 lies on the stack's own atoms beside it.", "The defect may have further levels in its own layer's wider gap, since a charge whose orbital lies in the bands of orthorhombic HfO₂ can't be kept on it here."], "conventions": "Edges, levels and orbitals count from each functional's own valence edge of orthorhombic HfO₂, where that layer comes nearest to the defect. A formation energy has the Fermi level there, and exchanges atoms with H₂ molecules. Atoms keep their numbers in the clean stack. The near atoms' places count from the defect's centre, with z across the layers. Each is at its periodic image nearest that, so a bond may cross the cell's edge. An IAO charge is an atom's charge in our DFT code's intrinsic atomic orbitals. A distortion includes any shift of whole layers against each other, which so small a cell can exaggerate.", "band_edges_eV": {"HSE06": {"orthorhombic HfO₂": {"valence": 0.0, "conduction": 6.03}, "amorphous SiO₂": {"valence": -0.53, "conduction": 6.94}}, "HISS": {"orthorhombic HfO₂": {"valence": 0.0, "conduction": 6.91}, "amorphous SiO₂": {"valence": -0.57, "conduction": 7.97}}, "TASK": {"orthorhombic HfO₂": {"valence": 0.0, "conduction": 5.81}, "amorphous SiO₂": {"valence": -0.52, "conduction": 7.97}}, "r²SCAN": {"orthorhombic HfO₂": {"valence": 0.0, "conduction": 4.89}, "amorphous SiO₂": {"valence": -0.46, "conduction": 5.9}}, "G₀W₀ from HSE06, in the bulk crystal, on HSE06's scale, with no like correction to the defect's levels": {"known_error": "G₀W₀'s edges aren't shown to be better than the hybrids'. It has no vertex terms or vibrations, its gap of Si is 1.41 eV, or 26% over the 1.12 measured at room temperature, and a start from r²SCAN made seven crystals' gaps 6 to 15% narrower.", "orthorhombic HfO₂": {"valence": -0.82, "conduction": 6.08}}}, "lowest held charges as the Fermi level rises through the gap of orthorhombic HfO₂": {"HSE06": ["+1", "−1"], "HISS": ["+1", "−1"], "TASK": ["+1", "−1"], "r²SCAN": ["+1", "−1"]}, "charge_transition_levels": [{"charges": "+1/0", "eV": {"HSE06": 5.12, "HISS": 5.81, "TASK": 4.73, "r²SCAN": 4.3}, "against orthorhombic HfO₂": {"in the gap": ["HSE06", "HISS", "TASK", "r²SCAN"]}, "in_HSE06": {"both_charges_can_be_the_lowest": false, "mass_weighted_distortion_angstrom_root_u": 7.7, "note": "The two charges differ in their bonds, so the distortion and any relaxation energy include that rebonding, which may have a barrier.", "from the edges of orthorhombic HfO₂, eV": {"over_valence": 5.12, "under_conduction": 0.91}, "from the edges of amorphous SiO₂, eV": {"over_valence": 5.65, "under_conduction": 1.82}, "at the fixed atoms of charge 0": {"vertical_level_eV": 3.09, "relaxation_energy_eV": 2.03}, "eV in a cell of twice the area": 5.14}}, {"charges": "+1/−1", "eV": {"HSE06": 3.71, "HISS": 4.37, "TASK": 2.97, "r²SCAN": 2.84}, "against orthorhombic HfO₂": {"in the gap": ["HSE06", "HISS", "TASK", "r²SCAN"]}, "in_HSE06": {"both_charges_can_be_the_lowest": true, "note": "The two charges differ in their bonds, so the distortion and any relaxation energy include that rebonding, which may have a barrier.", "from the edges of orthorhombic HfO₂, eV": {"over_valence": 3.71, "under_conduction": 2.32}, "from the edges of amorphous SiO₂, eV": {"over_valence": 4.24, "under_conduction": 3.23}, "eV in a cell of twice the area": 3.72}}, {"charges": "0/−1", "eV": {"HSE06": 2.29, "HISS": 2.93, "TASK": 1.21, "r²SCAN": 1.38}, "against orthorhombic HfO₂": {"in the gap": ["HSE06", "HISS", "TASK", "r²SCAN"]}, "in_HSE06": {"both_charges_can_be_the_lowest": false, "mass_weighted_distortion_angstrom_root_u": 9.7, "note": "The two charges differ in their bonds, so the distortion and any relaxation energy include that rebonding, which may have a barrier.", "from the edges of orthorhombic HfO₂, eV": {"over_valence": 2.29, "under_conduction": 3.74}, "from the edges of amorphous SiO₂, eV": {"over_valence": 2.82, "under_conduction": 4.65}, "at the fixed atoms of charge 0": {"vertical_level_eV": 6.05, "relaxation_energy_eV": 3.75}, "eV in a cell of twice the area": 2.3}}], "U = E(q+1) + E(q−1) − 2E(q), in eV, by q": {"0": {"HSE06": -2.83, "HISS": -2.88, "TASK": -3.53, "r²SCAN": -2.92}}, "charge_states": [{"charge": "+1", "formation_energy_eV": {"HSE06": -3.37, "HISS": -4.03, "r²SCAN": -2.52}, "in_HSE06": {"net_spin_moment_mu_B": 0, "atoms": [{"atom": "H262", "bonds_angstrom": {"O145": 0.974}, "iao_charge": 0.41}], "new_bonds_angstrom": {"O145–H262": 0.97}, "largest_move_of_a_host_atom_angstrom": {"within 5 Å": 0.37, "beyond": 0.14}, "included_correction_for_periodic_images_eV": 0.06, "near_atoms_angstrom": {"H262": [-1.37, 0.88, -0.42], "O241": [0.98, 0.38, -1.6], "O145": [-1.88, 0.22, -0.94], "Si165": [1.35, 1.72, -0.68], "O240": [-1.47, -0.2, 1.76], "O239": [-0.06, 2.49, -0.22], "O197": [-0.29, -2.07, -1.66], "O211": [0.98, -0.31, 2.49], "O213": [2.2, 1.59, 0.68], "Hf48": [-0.5, -0.4, -2.83], "Si172": [-0.46, 0.21, 2.97], "O193": [-1.69, -2.66, 0.59], "Si166": [-2.37, -1.57, 1.6], "Si175": [-1.63, -2.78, -1.04], "Si154": [-3.42, 0.14, -0.29], "O190": [2.31, 2.37, -1.82], "O141": [-3.65, -1.06, 0.74]}}, "change of HSE06's formation energy in a cell of twice the area, eV": -0.01, "higher_forms_without_the_electronic_search": {"r²SCAN": [{"eV_higher": 0.46, "net_spin_moment_mu_B": 0, "new_bonds_angstrom": {"O241–H262": 0.97}, "broken_bonds_angstrom": {"Hf41–O241": 2.88}}, {"eV_higher": 0.52, "net_spin_moment_mu_B": 0, "new_bonds_angstrom": {"Si154–O250": 1.91, "O237–H262": 0.97}}, {"eV_higher": 0.63, "net_spin_moment_mu_B": 0, "new_bonds_angstrom": {"O239–H262": 1.03}}]}}, {"charge": "0", "formation_energy_eV": {"HSE06": 1.75, "HISS": 1.78, "r²SCAN": 1.77}, "in_HSE06": {"net_spin_moment_mu_B": 1, "atoms": [{"atom": "H262", "bonds_angstrom": {"O241": 0.97}, "iao_charge": 0.41}, {"atom": "Hf48", "bonds_angstrom": {"O197": 2.066, "O128": 2.07, "O145": 2.111, "O118": 2.201, "O107": 2.28, "O241": 2.449}, "iao_charge": 1.41, "iao_charge_in_the_clean_stack": 1.65}, {"atom": "Hf41", "bonds_angstrom": {"O121": 2.07, "O120": 2.1, "O214": 2.1, "O92": 2.11, "O190": 2.127, "O107": 2.146}, "iao_charge": 1.44, "iao_charge_in_the_clean_stack": 1.56}, {"atom": "O241", "bonds_angstrom": {"H262": 0.97, "Si165": 1.659, "Hf48": 2.449}, "bond_angles_degrees": [102.1, 114.9, 124.1], "iao_charge": -0.79, "iao_charge_in_the_clean_stack": -0.83}], "new_bonds_angstrom": {"O241–H262": 0.97}, "broken_bonds_angstrom": {"Hf41–O241": 3.32}, "largest_move_of_a_host_atom_angstrom": {"within 5 Å": 1.0, "beyond": 0.32}, "hirshfeld_spins": {"Hf48": 0.46, "Hf41": 0.27}, "hyperfine_couplings_MHz": [{"atom": "Hf48", "isotope": "Hf-177", "isotropic": 375.4, "principal_values": [359.6, 378.0, 388.5]}, {"atom": "Hf41", "isotope": "Hf-177", "isotropic": 138.7, "principal_values": [124.4, 130.9, 160.9]}, {"atom": "O241", "isotope": "O-17", "isotropic": -63.2, "principal_values": [-68.0, -61.1, -60.7]}, {"atom": "O107", "isotope": "O-17", "isotropic": -24.6, "principal_values": [-35.7, -19.1, -19.0]}], "localised_orbitals": [{"eV": 3.57, "spin": "up", "filling": 1.0, "share_on_the_near_atoms": 0.55, "largest_shares": {"Hf48": 0.39, "Hf41": 0.21, "O107": 0.09, "O241": 0.07}}, {"eV": 5.83, "spin": "down", "filling": 0.0, "share_on_the_near_atoms": 0.43, "largest_shares": {"Hf48": 0.31, "Hf41": 0.22, "O107": 0.07, "O241": 0.06}}], "included_correction_for_periodic_images_eV": 0.0, "near_atoms_angstrom": {"H262": [0.0, 0.0, 0.0], "O241": [0.62, 0.32, -0.67], "O240": [-1.3, -0.22, 1.71], "Si165": [1.25, 1.83, -0.38], "O145": [-1.91, 0.02, -1.25], "O197": [-0.34, -2.11, -1.72], "O211": [1.1, -0.28, 2.52], "O239": [-0.04, 2.8, -0.02], "Hf48": [-0.48, -0.33, -2.76], "Si172": [-0.36, 0.22, 2.96], "O213": [2.23, 1.84, 0.88], "Si166": [-2.3, -1.53, 1.54], "O193": [-1.64, -2.67, 0.57], "Si154": [-3.28, 0.11, -0.46], "O190": [2.09, 2.13, -1.74], "Si175": [-1.65, -2.85, -1.06], "O141": [-3.55, -1.02, 0.68], "Hf41": [2.54, 0.8, -3.34], "O128": [-1.78, 0.91, -3.78], "O107": [0.83, 0.26, -4.53], "O118": [-0.28, -1.96, -4.22], "O121": [2.67, -1.24, -3.68], "O214": [4.36, 0.56, -2.32], "O120": [1.92, 2.51, -4.37], "O92": [3.81, 0.9, -5.02]}}, "change of HSE06's formation energy in a cell of twice the area, eV": 0.01, "higher_forms_without_the_electronic_search": {"r²SCAN": [{"eV_higher": 0.21, "net_spin_moment_mu_B": 1, "new_bonds_angstrom": {"O145–H262": 0.99}, "broken_bonds_angstrom": {"Hf41–O241": 3.2}}, {"eV_higher": 0.27, "net_spin_moment_mu_B": 1, "new_bonds_angstrom": {"O145–H262": 0.97}}, {"eV_higher": 0.37, "net_spin_moment_mu_B": 1}, {"eV_higher": 0.74, "net_spin_moment_mu_B": 1, "new_bonds_angstrom": {"Hf48–O147": 2.2, "Si187–H262": 1.46}, "broken_bonds_angstrom": {"Hf47–O147": 3.2, "Hf48–O118": 2.93}}]}}, {"charge": "−1", "formation_energy_eV": {"HSE06": 4.04, "HISS": 4.71, "r²SCAN": 3.15}, "in_HSE06": {"net_spin_moment_mu_B": 0, "atoms": [{"atom": "H262", "bonds_angstrom": {"Si187": 1.469}, "iao_charge": -0.17}, {"atom": "O147", "bonds_angstrom": {"Hf43": 1.937, "Hf47": 2.077}, "bond_angles_degrees": [130.2], "iao_charge": -0.79, "iao_charge_in_the_clean_stack": -0.86}, {"atom": "Si187", "bonds_angstrom": {"H262": 1.469, "O199": 1.601, "O205": 1.669, "O239": 1.679}, "bond_angles_degrees": [104.3, 104.7, 106.4, 109.2, 114.1, 118.4], "iao_charge": 1.49, "iao_charge_in_the_clean_stack": 1.74}], "new_bonds_angstrom": {"Si187–H262": 1.47}, "broken_bonds_angstrom": {"O147–Si187": 2.62}, "largest_move_of_a_host_atom_angstrom": {"within 5 Å": 0.72, "beyond": 0.07}, "included_correction_for_periodic_images_eV": 0.01, "near_atoms_angstrom": {"O241": [1.02, 0.38, -1.58], "O145": [-1.89, 0.01, -1.19], "O240": [-1.43, -0.25, 1.73], "Si165": [1.28, 1.79, -0.72], "O239": [-0.04, 2.61, -0.23], "O211": [1.01, -0.32, 2.49], "O197": [-0.37, -2.14, -1.69], "Hf48": [-0.54, -0.35, -2.69], "O213": [2.16, 1.62, 0.65], "Si172": [-0.45, 0.19, 2.93], "Si166": [-2.37, -1.58, 1.55], "O193": [-1.69, -2.73, 0.59], "Si154": [-3.28, 0.1, -0.43], "Si175": [-1.68, -2.88, -1.04], "O190": [2.35, 2.36, -1.82], "O141": [-3.61, -1.06, 0.67], "O147": [0.01, 2.73, -2.77], "Si187": [-0.52, 4.16, -0.64], "Hf43": [-1.84, 2.95, -3.3], "H262": [-0.97, 4.76, 0.63], "O205": [-1.78, 4.35, -1.72], "O199": [0.8, 4.84, -1.25], "Hf47": [1.6, 4.06, -2.91]}}, "change of HSE06's formation energy in a cell of twice the area, eV": 0.02, "higher_forms_without_the_electronic_search": {"r²SCAN": [{"eV_higher": 0.25, "net_spin_moment_mu_B": 0, "new_bonds_angstrom": {"Hf48–O147": 2.19, "Si187–H262": 1.46}, "broken_bonds_angstrom": {"Hf47–O147": 3.09, "Hf48–O118": 3.02}}, {"eV_higher": 0.6, "net_spin_moment_mu_B": 0, "new_bonds_angstrom": {"Si165–H262": 1.45}, "broken_bonds_angstrom": {"Si165–O241": 2.75}}, {"eV_higher": 1.51, "net_spin_moment_mu_B": 0, "new_bonds_angstrom": {"Hf43–H262": 1.95, "Hf48–H262": 1.92}}, {"eV_higher": 1.76, "net_spin_moment_mu_B": 0, "new_bonds_angstrom": {"Hf44–O145": 2.14, "Hf49–O250": 2.22, "Si154–H262": 1.54}}, {"eV_higher": 2.56, "net_spin_moment_mu_B": 0, "new_bonds_angstrom": {"Hf48–O250": 2.28, "Hf48–H262": 1.94, "Si175–H262": 1.6}}, {"eV_higher": 2.99, "net_spin_moment_mu_B": 0, "new_bonds_angstrom": {"Hf49–O250": 2.36, "Hf50–H262": 2.05, "Si154–H262": 1.6}, "broken_bonds_angstrom": {"Hf50–O242": 2.87}}, {"eV_higher": 3.02, "net_spin_moment_mu_B": 0, "new_bonds_angstrom": {"O241–H262": 0.98}, "broken_bonds_angstrom": {"Hf41–O241": 3.33}}]}}], "agreement_of_the_functionals": {"formation_energies_of_one_sign": "3 of 3"}, "run_times": ["r²SCAN relaxation in our DFT code, 31 runs (261 to 262 atoms): 95 to 1,645 s each on 16 vCPUs (AMD EPYC, Intel Xeon, Intel Xeon 6975P-C, Intel Xeon Platinum 8488C).", "search of the defect's forms with the learned potential PET-MAD, 2 runs (262 atoms): 344 to 381 s each on 16 vCPUs (AMD EPYC, Intel Xeon).", "r²SCAN single point with a search for lower states in our DFT code (261 atoms): 261 s on 16 vCPUs (AMD EPYC).", "r²SCAN rough single points on the proposed forms in our DFT code, 8 runs (262 atoms): 116 to 398 s each on 16 vCPUs (AMD EPYC, AMD EPYC 9755, Intel Xeon, Intel Xeon 6975P-C).", "relaxations with a learned potential, and not DFT, 6 runs (262 atoms): 10 to 20 s each on one shared H100.", "r²SCAN single point with a search for lower states in our DFT code, 4 runs (262 atoms): 183 to 228 s each on 32 vCPUs (AMD EPYC, Intel Xeon).", "HSE06 relaxation in our DFT code, 4 runs (261 to 262 atoms): 325 to 2,413 s each on 32 vCPUs (AMD EPYC, Intel Xeon).", "HSE06 single point with a search for lower states in our DFT code (261 atoms): 63 s on one H200.", "HSE06 single point with a search for lower states in our DFT code, 5 runs (262 atoms): 1,124 to 13,400 s each on 32 vCPUs (AMD EPYC, Intel Xeon).", "HISS single point with a search for lower states in our DFT code, 3 runs (262 atoms): 1,255 to 3,205 s each on 32 vCPUs (AMD EPYC, Intel Xeon).", "HISS single point with a search for lower states in our DFT code (261 atoms): 75 s on one H200.", "TASK single point with a search for lower states in our DFT code, 3 runs (262 atoms): 301 to 629 s each on 32 vCPUs (AMD EPYC, Intel Xeon).", "TASK single point with a search for lower states in our DFT code (261 atoms): 414 s on 16 vCPUs (AMD EPYC).", "HSE06 relaxation in our DFT code (522 atoms): 42 s on one H200.", "HSE06 relaxation in our DFT code, 3 runs (523 atoms): 63 to 177 s each on one H100."]}